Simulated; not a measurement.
{"material": "amorphous In₀.₈La₀.₂O₁.₅ on 4H-SiC", "family": "amorphous insulators on GaN and silicon carbide", "design": {"channel": "4H-SiC", "host": "In", "guest": "La", "share": 0.2, "nitrogen": 0}, "what": "one periodic stack of amorphous In₀.₈La₀.₂O₁.₅ and 4H-SiC(0001), with two interfaces", "formula": "In32La8C120H24O72Si120", "method": "Quenched from the melt with the learned potential PET-MAD, and partly relaxed in r²SCAN with the channel's inner planes held. The barriers use this stack's line-up, HSE06 edges for the channel, and dielectric-dependent PBE0 edges for the vibrating glass. The channel is two mirrored halves, whose backs are capped with hydrogen and face each other across a gap.", "check_against_measurements": {"summary": "Barriers for holes were compared with 18 photoemission values from three groups, mostly of simple oxides on GaN. A change of insulator within one group's values was 0.63 eV off, against 1.03 eV for predicting no change, but among the metal oxides alone it was hardly better than predicting no change. Barriers for electrons failed the same check (1.6 eV off, no better than no change), and oxynitrides, the interface's own dipole and the other properties are unchecked.", "properties": {"barrier for holes": {"bar": "missed, with an error in a change of 0.63 eV, where 0.5 was allowed and predicting no change gives 1.03", "least_change_taken_as_resolved": "0.65 eV"}}, "failed": {"barrier for electrons": "an error in a change of 1.63 eV, against a bar of 0.50 and 1.60 for predicting no change"}}, "known_limit": "Against 12 measured cases on GaN and SiC, ten of this method's conduction edges were within about 0.8 eV, as often high as low. MgO's was about 3 eV too low, and that of an oxide of Al and Ti 1.5 eV too high. So a change in the barrier for electrons between insulators was no better than predicting none.", "caveats": ["By our own rule, a cell is partly crystallised if its cations' strongest Bragg peak is over half a perfect crystal's. Glassy ones have 0.15 to 0.4 of it, and some lie between.", "The hybrid's gaps of these glasses can miss those of real films by about 2 eV either way. Silica's is 9.9 eV against a measured 8.9 (Afanas'ev and Stesmans, 2000), and MgO's barriers on GaN are 2.3 eV for holes and 0.1 for electrons, against a measured 1.2 and 2.8 (Supardan and colleagues, 2019)."], "quench_ps": 13.8, "partly_crystallised": false, "strongest_bragg_peak_of_the_cations": 0.223, "barriers_ev": {"electrons": -2.369, "holes": 2.411}, "r2scan_gap_at_one_k_point_ev": 0.041, "largest_force_left_ev_angstrom": 0.39, "structure_from_learned_potential": {"lattice_angstrom": [[9.228, 5.328, 0.0], [-9.228, 5.328, 0.0], [0.0, 0.0, 46.49]], "sites_fractional": [["Si", 0.0005, 0.5016, 0.5913], ["Si", 0.1654, 0.8327, 0.5895], ["Si", 0.9973, 0.0029, 0.5889], ["Si", 0.1672, 0.3354, 0.5918], ["Si", 0.3333, 0.6669, 0.5901], ["Si", 0.331, 0.1675, 0.5899], ["Si", 0.5017, 0.5032, 0.5893], ["Si", 0.6641, 0.8333, 0.5906], ["Si", 0.4989, 0.0009, 0.5906], ["Si", 0.6676, 0.3373, 0.5903], ["Si", 0.8355, 0.6716, 0.5905], ["Si", 0.8341, 0.1708, 0.5896], ["C", 0.1665, 0.6671, 0.5764], ["C", 0.3327, 0.0011, 0.5762], ["C", 0.1663, 0.1689, 0.5762], ["C", 0.3337, 0.5012, 0.5762], ["C", 0.4987, 0.8349, 0.5763], ["C", 0.4993, 0.3337, 0.5764], ["C", 0.6679, 0.6691, 0.5758], ["C", 0.8307, 0.0015, 0.5759], ["C", 0.6652, 0.1688, 0.5766], ["C", 0.8339, 0.5025, 0.5765], ["C", 0.001, 0.8364, 0.576], ["C", 0.0016, 0.3359, 0.5763], ["Si", 0.1665, 0.6664, 0.5358], ["Si", 0.3332, 0.0001, 0.5357], ["Si", 0.1666, 0.1673, 0.5358], ["Si", 0.3331, 0.5001, 0.5359], ["Si", 0.4997, 0.8336, 0.5359], ["Si", 0.4999, 0.3332, 0.5357], ["Si", 0.6669, 0.6672, 0.5357], ["Si", 0.8326, 0.0002, 0.5356], ["Si", 0.6662, 0.167, 0.5359], ["Si", 0.8334, 0.5003, 0.536], ["Si", 0.0001, 0.8337, 0.5356], ["Si", 0.0006, 0.334, 0.536], ["C", 0.1667, 0.5, 0.5219], ["C", 0.3333, 0.8333, 0.5219], ["C", 0.1667, 1.0, 0.5219], ["C", 0.3333, 0.3333, 0.5219], ["C", 0.5, 0.6667, 0.5219], ["C", 0.5, 0.1667, 0.5219], ["C", 0.6667, 0.5, 0.5219], ["C", 0.8333, 0.8333, 0.5219], ["C", 0.6667, 1.0, 0.5219], ["C", 0.8333, 0.3333, 0.5219], ["C", 0.0, 0.6667, 0.5219], ["C", 0.0, 0.1667, 0.5219], ["Si", 0.1667, 0.5, 0.4811], ["Si", 0.3333, 0.8333, 0.4811], ["Si", 0.1667, 1.0, 0.4811], ["Si", 0.3333, 0.3333, 0.4811], ["Si", 0.5, 0.6667, 0.4811], ["Si", 0.5, 0.1667, 0.4811], ["Si", 0.6667, 0.5, 0.4811], ["Si", 0.8333, 0.8333, 0.4811], ["Si", 0.6667, 1.0, 0.4811], ["Si", 0.8333, 0.3333, 0.4811], ["Si", 0.0, 0.6667, 0.4811], ["Si", 0.0, 0.1667, 0.4811], ["C", 0.1667, 0.6667, 0.4676], ["C", 0.3333, 0.0, 0.4676], ["C", 0.1667, 0.1667, 0.4676], ["C", 0.3333, 0.5, 0.4676], ["C", 0.5, 0.8333, 0.4676], ["C", 0.5, 0.3333, 0.4676], ["C", 0.6667, 0.6667, 0.4676], ["C", 0.8333, 0.0, 0.4676], ["C", 0.6667, 0.1667, 0.4676], ["C", 0.8333, 0.5, 0.4676], ["C", 0.0, 0.8333, 0.4676], ["C", 0.0, 0.3333, 0.4676], ["Si", 0.1667, 0.6667, 0.427], ["Si", 0.3333, 0.0, 0.427], ["Si", 0.1667, 0.1667, 0.427], ["Si", 0.3333, 0.5, 0.427], ["Si", 0.5, 0.8333, 0.427], ["Si", 0.5, 0.3333, 0.427], ["Si", 0.6667, 0.6667, 0.427], ["Si", 0.8333, 0.0, 0.427], ["Si", 0.6667, 0.1667, 0.427], ["Si", 0.8333, 0.5, 0.427], ["Si", 0.0, 0.8333, 0.427], ["Si", 0.0, 0.3333, 0.427], ["C", 1.0, 0.5, 0.4136], ["C", 0.1667, 0.8333, 0.4136], ["C", 0.0, 0.0, 0.4136], ["C", 0.1667, 0.3333, 0.4136], ["C", 0.3333, 0.6667, 0.4136], ["C", 0.3333, 0.1667, 0.4136], ["C", 0.5, 0.5, 0.4136], ["C", 0.6667, 0.8333, 0.4136], ["C", 0.5, 1.0, 0.4136], ["C", 0.6667, 0.3333, 0.4136], ["C", 0.8333, 0.6667, 0.4136], ["C", 0.8333, 0.1667, 0.4136], ["Si", 1.0, 0.5, 0.3728], ["Si", 0.1667, 0.8333, 0.3728], ["Si", 0.0, 0.0, 0.3728], ["Si", 0.1667, 0.3333, 0.3728], ["Si", 0.3333, 0.6667, 0.3728], ["Si", 0.3333, 0.1667, 0.3728], ["Si", 0.5, 0.5, 0.3728], ["Si", 0.6667, 0.8333, 0.3728], ["Si", 0.5, 1.0, 0.3728], ["Si", 0.6667, 0.3333, 0.3728], ["Si", 0.8333, 0.6667, 0.3728], ["Si", 0.8333, 0.1667, 0.3728], ["C", 0.1667, 0.6667, 0.3593], ["C", 0.3333, 0.0, 0.3593], ["C", 0.1667, 0.1667, 0.3593], ["C", 0.3333, 0.5, 0.3593], ["C", 0.5, 0.8333, 0.3593], ["C", 0.5, 0.3333, 0.3593], ["C", 0.6667, 0.6667, 0.3593], ["C", 0.8333, 0.0, 0.3593], ["C", 0.6667, 0.1667, 0.3593], ["C", 0.8333, 0.5, 0.3593], ["C", 0.0, 0.8333, 0.3593], ["C", 0.0, 0.3333, 0.3593], ["H", 0.1667, 0.6667, 0.3362], ["H", 0.3333, 0.0, 0.3362], ["H", 0.1667, 0.1667, 0.3362], ["H", 0.3333, 0.5, 0.3362], ["H", 0.5, 0.8333, 0.3362], ["H", 0.5, 0.3333, 0.3362], ["H", 0.6667, 0.6667, 0.3362], ["H", 0.8333, 0.0, 0.3362], ["H", 0.6667, 0.1667, 0.3362], ["H", 0.8333, 0.5, 0.3362], ["H", 0.0, 0.8333, 0.3362], ["H", 0.0, 0.3333, 0.3362], ["Si", 0.0003, 0.502, 0.9989], ["Si", 0.1682, 0.8361, 0.9993], ["Si", 0.0018, 0.0045, 0.9998], ["Si", 0.1702, 0.3362, 0.9999], ["Si", 0.3324, 0.6683, 0.9995], ["Si", 0.3338, 0.1663, 0.9995], ["Si", 0.4999, 0.502, 0.9995], ["Si", 0.6693, 0.8367, 0.9993], ["Si", 0.5011, 0.0019, 0.0003], ["Si", 0.6666, 0.3366, 0.0012], ["Si", 0.8359, 0.6724, 0.9999], ["Si", 0.8355, 0.1707, 0.0005], ["C", 0.166, 0.6684, 0.013], ["C", 0.3341, 0.0003, 0.0137], ["C", 0.1682, 0.1686, 0.0136], ["C", 0.3348, 0.5034, 0.0139], ["C", 0.5007, 0.8347, 0.0132], ["C", 0.4991, 0.335, 0.0136], ["C", 0.6678, 0.6689, 0.0133], ["C", 0.8349, 0.003, 0.0135], ["C", 0.6673, 0.1689, 0.0139], ["C", 0.8352, 0.5039, 0.0134], ["C", 0.0026, 0.8378, 0.0133], ["C", 0.0024, 0.3373, 0.0135], ["Si", 0.1665, 0.6668, 0.0537], ["Si", 0.3332, 0.9998, 0.054], ["Si", 0.1669, 0.167, 0.0539], ["Si", 0.3337, 0.5007, 0.0539], ["Si", 0.5, 0.8332, 0.0537], ["Si", 0.4994, 0.3336, 0.054], ["Si", 0.6666, 0.6669, 0.0538], ["Si", 0.8336, 0.0004, 0.054], ["Si", 0.6666, 0.1668, 0.0542], ["Si", 0.834, 0.5009, 0.0539], ["Si", 0.0006, 0.8342, 0.0539], ["Si", 0.0007, 0.3344, 0.0539], ["C", 0.1667, 0.5, 0.0676], ["C", 0.3333, 0.8333, 0.0676], ["C", 0.1667, 1.0, 0.0676], ["C", 0.3333, 0.3333, 0.0676], ["C", 0.5, 0.6667, 0.0676], ["C", 0.5, 0.1667, 0.0676], ["C", 0.6667, 0.5, 0.0676], ["C", 0.8333, 0.8333, 0.0676], ["C", 0.6667, 1.0, 0.0676], ["C", 0.8333, 0.3333, 0.0676], ["C", 0.0, 0.6667, 0.0676], ["C", 0.0, 0.1667, 0.0676], ["Si", 0.1667, 0.5, 0.1083], ["Si", 0.3333, 0.8333, 0.1083], ["Si", 0.1667, 1.0, 0.1083], ["Si", 0.3333, 0.3333, 0.1083], ["Si", 0.5, 0.6667, 0.1083], ["Si", 0.5, 0.1667, 0.1083], ["Si", 0.6667, 0.5, 0.1083], ["Si", 0.8333, 0.8333, 0.1083], ["Si", 0.6667, 1.0, 0.1083], ["Si", 0.8333, 0.3333, 0.1083], ["Si", 0.0, 0.6667, 0.1083], ["Si", 0.0, 0.1667, 0.1083], ["C", 0.1667, 0.6667, 0.1219], ["C", 0.3333, 0.0, 0.1219], ["C", 0.1667, 0.1667, 0.1219], ["C", 0.3333, 0.5, 0.1219], ["C", 0.5, 0.8333, 0.1219], ["C", 0.5, 0.3333, 0.1219], ["C", 0.6667, 0.6667, 0.1219], ["C", 0.8333, 0.0, 0.1219], ["C", 0.6667, 0.1667, 0.1219], ["C", 0.8333, 0.5, 0.1219], ["C", 0.0, 0.8333, 0.1219], ["C", 0.0, 0.3333, 0.1219], ["Si", 0.1667, 0.6667, 0.1625], ["Si", 0.3333, 0.0, 0.1625], ["Si", 0.1667, 0.1667, 0.1625], ["Si", 0.3333, 0.5, 0.1625], ["Si", 0.5, 0.8333, 0.1625], ["Si", 0.5, 0.3333, 0.1625], ["Si", 0.6667, 0.6667, 0.1625], ["Si", 0.8333, 0.0, 0.1625], ["Si", 0.6667, 0.1667, 0.1625], ["Si", 0.8333, 0.5, 0.1625], ["Si", 0.0, 0.8333, 0.1625], ["Si", 0.0, 0.3333, 0.1625], ["C", 1.0, 0.5, 0.1759], ["C", 0.1667, 0.8333, 0.1759], ["C", 0.0, 0.0, 0.1759], ["C", 0.1667, 0.3333, 0.1759], ["C", 0.3333, 0.6667, 0.1759], ["C", 0.3333, 0.1667, 0.1759], ["C", 0.5, 0.5, 0.1759], ["C", 0.6667, 0.8333, 0.1759], ["C", 0.5, 1.0, 0.1759], ["C", 0.6667, 0.3333, 0.1759], ["C", 0.8333, 0.6667, 0.1759], ["C", 0.8333, 0.1667, 0.1759], ["Si", 1.0, 0.5, 0.2166], ["Si", 0.1667, 0.8333, 0.2166], ["Si", 0.0, 0.0, 0.2166], ["Si", 0.1667, 0.3333, 0.2166], ["Si", 0.3333, 0.6667, 0.2166], ["Si", 0.3333, 0.1667, 0.2166], ["Si", 0.5, 0.5, 0.2166], ["Si", 0.6667, 0.8333, 0.2166], ["Si", 0.5, 1.0, 0.2166], ["Si", 0.6667, 0.3333, 0.2166], ["Si", 0.8333, 0.6667, 0.2166], ["Si", 0.8333, 0.1667, 0.2166], ["C", 0.1667, 0.6667, 0.2302], ["C", 0.3333, 0.0, 0.2302], ["C", 0.1667, 0.1667, 0.2302], ["C", 0.3333, 0.5, 0.2302], ["C", 0.5, 0.8333, 0.2302], ["C", 0.5, 0.3333, 0.2302], ["C", 0.6667, 0.6667, 0.2302], ["C", 0.8333, 0.0, 0.2302], ["C", 0.6667, 0.1667, 0.2302], ["C", 0.8333, 0.5, 0.2302], ["C", 0.0, 0.8333, 0.2302], ["C", 0.0, 0.3333, 0.2302], ["H", 0.1667, 0.6667, 0.2532], ["H", 0.3333, 0.0, 0.2532], ["H", 0.1667, 0.1667, 0.2532], ["H", 0.3333, 0.5, 0.2532], ["H", 0.5, 0.8333, 0.2532], ["H", 0.5, 0.3333, 0.2532], ["H", 0.6667, 0.6667, 0.2532], ["H", 0.8333, 0.0, 0.2532], ["H", 0.6667, 0.1667, 0.2532], ["H", 0.8333, 0.5, 0.2532], ["H", 0.0, 0.8333, 0.2532], ["H", 0.0, 0.3333, 0.2532], ["O", 0.0681, 0.6122, 0.7383], ["In", 0.0153, 0.8585, 0.9354], ["O", 0.1769, 0.3373, 0.9654], ["O", 0.4982, 0.3543, 0.6767], ["O", 0.8585, 0.1564, 0.8557], ["In", 0.1787, 0.0683, 0.7774], ["O", 0.1886, 0.8069, 0.8479], ["O", 0.1701, 0.8418, 0.9639], ["O", 0.6601, 0.8339, 0.6251], ["In", 0.7332, 0.6964, 0.891], ["O", 0.6639, 0.6722, 0.7983], ["O", 0.0575, 0.2591, 0.9136], ["La", 0.8053, 0.0006, 0.6571], ["O", 0.0077, 0.9679, 0.6835], ["In", 0.6008, 0.8595, 0.8032], ["O", 0.1962, 0.9863, 0.9093], ["O", 0.7588, 0.9234, 0.7703], ["In", 0.6351, 0.3404, 0.8818], ["In", 0.3285, 0.0119, 0.8704], ["O", 0.0033, 0.9649, 0.807], ["O", 0.3011, 0.979, 0.6743], ["O", 0.6073, 0.2625, 0.7356], ["In", 0.3427, 0.3259, 0.8319], ["O", 0.2257, 0.4086, 0.8544], ["In", 0.2324, 0.5861, 0.7218], ["O", 0.8952, 0.9156, 0.9053], ["O", 0.3246, 0.1618, 0.6255], ["In", 0.3475, 0.971, 0.9344], ["O", 0.0972, 0.1991, 0.763], ["La", 0.9745, 0.9938, 0.8541], ["O", 0.1087, 0.5485, 0.8905], ["O", 0.825, 0.4495, 0.8522], ["In", 0.505, 0.6815, 0.9403], ["O", 0.7115, 0.3796, 0.7952], ["In", 0.0245, 0.3375, 0.8748], ["O", 0.9915, 0.0066, 0.6239], ["O", 0.4027, 0.8896, 0.8942], ["In", 0.8929, 0.1496, 0.778], ["O", 0.6445, 0.8601, 0.8463], ["O", 0.3513, 0.7069, 0.686], ["O", 0.1655, 0.8311, 0.6249], ["In", 0.6828, 0.54, 0.6512], ["O", 0.8225, 0.5087, 0.6826], ["In", 0.5255, 0.1801, 0.7775], ["O", 0.3309, 0.5205, 0.9154], ["In", 0.0008, 0.646, 0.8688], ["O", 0.6336, 0.641, 0.6863], ["La", 0.0525, 0.1794, 0.7138], ["La", 0.3606, 0.6546, 0.8693], ["In", 0.8105, 0.51, 0.9377], ["O", 0.9991, 0.0054, 0.9644], ["O", 0.4956, 0.5024, 0.9645], ["O", 0.5049, 0.0086, 0.965], ["In", 0.7629, 0.2542, 0.8272], ["O", 0.8485, 0.6829, 0.9649], ["O", 0.8035, 0.3514, 0.9101], ["In", 0.1416, 0.9889, 0.6488], ["O", 0.6739, 0.8403, 0.9645], ["O", 0.7705, 0.641, 0.7378], ["In", 0.642, 0.4483, 0.7117], ["O", 0.6694, 0.341, 0.9663], ["O", 0.9562, 0.3382, 0.8029], ["O", 0.4919, 0.0006, 0.626], ["O", 0.3328, 0.1581, 0.965], ["O", 0.9958, 0.5022, 0.9632], ["In", 0.6306, 0.9941, 0.8761], ["In", 0.3599, 0.5296, 0.7882], ["O", 0.894, 0.2855, 0.745], ["La", 0.3438, 0.4891, 0.6599], ["O", 0.3263, 0.6673, 0.9643], ["O", 0.5747, 0.7472, 0.8985], ["O", 0.8433, 0.683, 0.6251], ["O", 0.7495, 0.9964, 0.7096], ["O", 0.1775, 0.3404, 0.6262], ["In", 0.2096, 0.7852, 0.8028], ["O", 0.033, 0.9092, 0.7464], ["In", 0.7228, 0.5467, 0.8233], ["O", 0.9381, 0.2623, 0.6836], ["In", 0.8919, 0.0699, 0.9336], ["O", 0.6516, 0.0852, 0.7955], ["O", 0.834, 0.1772, 0.6243], ["In", 0.7408, 0.1905, 0.713], ["O", 0.8555, 0.7267, 0.8537], ["La", 0.6231, 0.7661, 0.7255], ["O", 0.3342, 0.6654, 0.6253], ["O", 0.378, 0.2418, 0.793], ["In", 0.8691, 0.7909, 0.7775], ["In", 0.9206, 0.4668, 0.7711], ["O", 0.6677, 0.3435, 0.626], ["O", 0.5081, 0.5053, 0.6241], ["In", 0.6691, 0.1838, 0.9385], ["In", 0.1372, 0.4706, 0.9361], ["O", 0.4873, 0.1819, 0.9134], ["O", 0.5465, 0.4362, 0.8521], ["O", 0.3716, 0.7273, 0.8119], ["O", 0.5695, 0.1432, 0.8564], ["La", 0.3466, 0.3083, 0.9276], ["O", 0.7028, 0.0397, 0.9163], ["O", 0.4047, 0.6629, 0.7517], ["O", 0.243, 0.4095, 0.7071], ["O", 0.6613, 0.1726, 0.6727], ["In", 0.8576, 0.3522, 0.6534], ["In", 0.3325, 0.8237, 0.6516], ["O", 0.3151, 0.9724, 0.7792], ["O", 0.2362, 0.1306, 0.8551], ["O", 0.9791, 0.6632, 0.7952], ["O", 0.6266, 0.4933, 0.9119], ["La", 0.9895, 0.7545, 0.7093], ["In", 0.4858, 0.1729, 0.655], ["O", 0.8347, 0.1763, 0.9657], ["O", 0.0019, 0.5045, 0.6259], ["O", 0.9287, 0.6778, 0.9085]]}, "structure_after_r2scan": {"lattice_angstrom": [[9.228, 5.328, 0.0], [-9.228, 5.328, 0.0], [0.0, 0.0, 46.49]], "sites_fractional": [["Si", 0.9993, 0.4997, 0.5915], ["Si", 0.1659, 0.832, 0.5896], ["Si", 0.9978, 0.0014, 0.5885], ["Si", 0.1641, 0.3327, 0.5904], ["Si", 0.3326, 0.6676, 0.59], ["Si", 0.3305, 0.168, 0.589], ["Si", 0.5015, 0.503, 0.5891], ["Si", 0.6631, 0.8318, 0.59], ["Si", 0.4995, 0.0018, 0.5907], ["Si", 0.6671, 0.3368, 0.5899], ["Si", 0.8367, 0.6715, 0.5898], ["Si", 0.8315, 0.1682, 0.5904], ["C", 0.1648, 0.6651, 0.5766], ["C", 0.3322, 0.0005, 0.5763], ["C", 0.1649, 0.1673, 0.5756], ["C", 0.3321, 0.5004, 0.5765], ["C", 0.4973, 0.8344, 0.5763], ["C", 0.4988, 0.3335, 0.5762], ["C", 0.6672, 0.6675, 0.5755], ["C", 0.8299, 1.0, 0.5762], ["C", 0.6644, 0.1681, 0.5767], ["C", 0.8332, 0.5012, 0.5765], ["C", 0.0015, 0.8354, 0.5756], ["C", 0.998, 0.3331, 0.5764], ["Si", 0.1664, 0.6663, 0.5358], ["Si", 0.3336, 0.0002, 0.5357], ["Si", 0.1667, 0.1673, 0.5353], ["Si", 0.3333, 0.5005, 0.5358], ["Si", 0.4998, 0.834, 0.5358], ["Si", 0.5002, 0.3335, 0.5355], ["Si", 0.6673, 0.6673, 0.5355], ["Si", 0.8329, 0.0004, 0.5357], ["Si", 0.6665, 0.1671, 0.5359], ["Si", 0.8338, 0.5004, 0.5359], ["Si", 0.0006, 0.8338, 0.5354], ["Si", 1.0, 0.3337, 0.5359], ["C", 0.1667, 0.5, 0.5219], ["C", 0.3333, 0.8333, 0.5219], ["C", 0.1667, 1.0, 0.5219], ["C", 0.3333, 0.3333, 0.5219], ["C", 0.5, 0.6667, 0.5219], ["C", 0.5, 0.1667, 0.5219], ["C", 0.6667, 0.5, 0.5219], ["C", 0.8333, 0.8333, 0.5219], ["C", 0.6667, 1.0, 0.5219], ["C", 0.8333, 0.3333, 0.5219], ["C", 0.0, 0.6667, 0.5219], ["C", 0.0, 0.1667, 0.5219], ["Si", 0.1667, 0.5, 0.4811], ["Si", 0.3333, 0.8333, 0.4811], ["Si", 0.1667, 1.0, 0.4811], ["Si", 0.3333, 0.3333, 0.4811], ["Si", 0.5, 0.6667, 0.4811], ["Si", 0.5, 0.1667, 0.4811], ["Si", 0.6667, 0.5, 0.4811], ["Si", 0.8333, 0.8333, 0.4811], ["Si", 0.6667, 1.0, 0.4811], ["Si", 0.8333, 0.3333, 0.4811], ["Si", 0.0, 0.6667, 0.4811], ["Si", 0.0, 0.1667, 0.4811], ["C", 0.1667, 0.6667, 0.4676], ["C", 0.3333, 0.0, 0.4676], ["C", 0.1667, 0.1667, 0.4676], ["C", 0.3333, 0.5, 0.4676], ["C", 0.5, 0.8333, 0.4676], ["C", 0.5, 0.3333, 0.4676], ["C", 0.6667, 0.6667, 0.4676], ["C", 0.8333, 0.0, 0.4676], ["C", 0.6667, 0.1667, 0.4676], ["C", 0.8333, 0.5, 0.4676], ["C", 0.0, 0.8333, 0.4676], ["C", 0.0, 0.3333, 0.4676], ["Si", 0.1667, 0.6667, 0.427], ["Si", 0.3333, 0.0, 0.427], ["Si", 0.1667, 0.1667, 0.427], ["Si", 0.3333, 0.5, 0.427], ["Si", 0.5, 0.8333, 0.427], ["Si", 0.5, 0.3333, 0.427], ["Si", 0.6667, 0.6667, 0.427], ["Si", 0.8333, 0.0, 0.427], ["Si", 0.6667, 0.1667, 0.427], ["Si", 0.8333, 0.5, 0.427], ["Si", 0.0, 0.8333, 0.427], ["Si", 0.0, 0.3333, 0.427], ["C", 1.0, 0.5, 0.4136], ["C", 0.1667, 0.8333, 0.4136], ["C", 0.0, 0.0, 0.4136], ["C", 0.1667, 0.3333, 0.4136], ["C", 0.3333, 0.6667, 0.4136], ["C", 0.3333, 0.1667, 0.4136], ["C", 0.5, 0.5, 0.4136], ["C", 0.6667, 0.8333, 0.4136], ["C", 0.5, 1.0, 0.4136], ["C", 0.6667, 0.3333, 0.4136], ["C", 0.8333, 0.6667, 0.4136], ["C", 0.8333, 0.1667, 0.4136], ["Si", 1.0, 0.5, 0.3728], ["Si", 0.1667, 0.8333, 0.3728], ["Si", 0.0, 0.0, 0.3728], ["Si", 0.1667, 0.3333, 0.3728], ["Si", 0.3333, 0.6667, 0.3728], ["Si", 0.3333, 0.1667, 0.3728], ["Si", 0.5, 0.5, 0.3728], ["Si", 0.6667, 0.8333, 0.3728], ["Si", 0.5, 1.0, 0.3728], ["Si", 0.6667, 0.3333, 0.3728], ["Si", 0.8333, 0.6667, 0.3728], ["Si", 0.8333, 0.1667, 0.3728], ["C", 0.1667, 0.6667, 0.3593], ["C", 0.3333, 0.0, 0.3593], ["C", 0.1667, 0.1667, 0.3593], ["C", 0.3333, 0.5, 0.3593], ["C", 0.5, 0.8333, 0.3593], ["C", 0.5, 0.3333, 0.3593], ["C", 0.6667, 0.6667, 0.3593], ["C", 0.8333, 0.0, 0.3593], ["C", 0.6667, 0.1667, 0.3593], ["C", 0.8333, 0.5, 0.3593], ["C", 0.0, 0.8333, 0.3593], ["C", 0.0, 0.3333, 0.3593], ["H", 0.1667, 0.6667, 0.3362], ["H", 0.3333, 0.0, 0.3362], ["H", 0.1667, 0.1667, 0.3362], ["H", 0.3333, 0.5, 0.3362], ["H", 0.5, 0.8333, 0.3362], ["H", 0.5, 0.3333, 0.3362], ["H", 0.6667, 0.6667, 0.3362], ["H", 0.8333, 0.0, 0.3362], ["H", 0.6667, 0.1667, 0.3362], ["H", 0.8333, 0.5, 0.3362], ["H", 0.0, 0.8333, 0.3362], ["H", 0.0, 0.3333, 0.3362], ["Si", 0.0002, 0.4979, 0.999], ["Si", 0.1676, 0.8324, 0.9993], ["Si", 0.0019, 0.9997, 0.9999], ["Si", 0.1708, 0.3316, 0.0004], ["Si", 0.3316, 0.6645, 0.9994], ["Si", 0.3324, 0.1618, 0.0002], ["Si", 0.5004, 0.5002, 0.9997], ["Si", 0.6692, 0.8337, 0.9992], ["Si", 0.4984, 0.9965, 0.0006], ["Si", 0.6653, 0.3324, 0.001], ["Si", 0.8354, 0.6679, 0.9994], ["Si", 0.8346, 0.1669, 0.0008], ["C", 0.1654, 0.665, 0.0127], ["C", 0.3329, 0.9964, 0.0139], ["C", 0.1671, 0.1642, 0.0138], ["C", 0.3346, 0.5005, 0.0137], ["C", 0.5004, 0.8308, 0.013], ["C", 0.4987, 0.3323, 0.0134], ["C", 0.6684, 0.6666, 0.0129], ["C", 0.8348, 0.9997, 0.0133], ["C", 0.6659, 0.1651, 0.0137], ["C", 0.8343, 0.4998, 0.0129], ["C", 0.0015, 0.833, 0.0131], ["C", 0.0024, 0.3336, 0.0132], ["Si", 0.1664, 0.6663, 0.0537], ["Si", 0.333, 0.9991, 0.0542], ["Si", 0.1666, 0.1661, 0.0541], ["Si", 0.3338, 0.5003, 0.054], ["Si", 0.5, 0.8325, 0.0538], ["Si", 0.4995, 0.3333, 0.054], ["Si", 0.667, 0.6667, 0.0537], ["Si", 0.8336, 0.9998, 0.054], ["Si", 0.6663, 0.1662, 0.0542], ["Si", 0.8339, 0.5003, 0.0538], ["Si", 0.0004, 0.8334, 0.0538], ["Si", 0.0008, 0.3338, 0.0539], ["C", 0.1667, 0.5, 0.0676], ["C", 0.3333, 0.8333, 0.0676], ["C", 0.1667, 1.0, 0.0676], ["C", 0.3333, 0.3333, 0.0676], ["C", 0.5, 0.6667, 0.0676], ["C", 0.5, 0.1667, 0.0676], ["C", 0.6667, 0.5, 0.0676], ["C", 0.8333, 0.8333, 0.0676], ["C", 0.6667, 1.0, 0.0676], ["C", 0.8333, 0.3333, 0.0676], ["C", 0.0, 0.6667, 0.0676], ["C", 0.0, 0.1667, 0.0676], ["Si", 0.1667, 0.5, 0.1083], ["Si", 0.3333, 0.8333, 0.1083], ["Si", 0.1667, 1.0, 0.1083], ["Si", 0.3333, 0.3333, 0.1083], ["Si", 0.5, 0.6667, 0.1083], ["Si", 0.5, 0.1667, 0.1083], ["Si", 0.6667, 0.5, 0.1083], ["Si", 0.8333, 0.8333, 0.1083], ["Si", 0.6667, 1.0, 0.1083], ["Si", 0.8333, 0.3333, 0.1083], ["Si", 0.0, 0.6667, 0.1083], ["Si", 0.0, 0.1667, 0.1083], ["C", 0.1667, 0.6667, 0.1219], ["C", 0.3333, 0.0, 0.1219], ["C", 0.1667, 0.1667, 0.1219], ["C", 0.3333, 0.5, 0.1219], ["C", 0.5, 0.8333, 0.1219], ["C", 0.5, 0.3333, 0.1219], ["C", 0.6667, 0.6667, 0.1219], ["C", 0.8333, 0.0, 0.1219], ["C", 0.6667, 0.1667, 0.1219], ["C", 0.8333, 0.5, 0.1219], ["C", 0.0, 0.8333, 0.1219], ["C", 0.0, 0.3333, 0.1219], ["Si", 0.1667, 0.6667, 0.1625], ["Si", 0.3333, 0.0, 0.1625], ["Si", 0.1667, 0.1667, 0.1625], ["Si", 0.3333, 0.5, 0.1625], ["Si", 0.5, 0.8333, 0.1625], ["Si", 0.5, 0.3333, 0.1625], ["Si", 0.6667, 0.6667, 0.1625], ["Si", 0.8333, 0.0, 0.1625], ["Si", 0.6667, 0.1667, 0.1625], ["Si", 0.8333, 0.5, 0.1625], ["Si", 0.0, 0.8333, 0.1625], ["Si", 0.0, 0.3333, 0.1625], ["C", 1.0, 0.5, 0.1759], ["C", 0.1667, 0.8333, 0.1759], ["C", 0.0, 0.0, 0.1759], ["C", 0.1667, 0.3333, 0.1759], ["C", 0.3333, 0.6667, 0.1759], ["C", 0.3333, 0.1667, 0.1759], ["C", 0.5, 0.5, 0.1759], ["C", 0.6667, 0.8333, 0.1759], ["C", 0.5, 1.0, 0.1759], ["C", 0.6667, 0.3333, 0.1759], ["C", 0.8333, 0.6667, 0.1759], ["C", 0.8333, 0.1667, 0.1759], ["Si", 1.0, 0.5, 0.2166], ["Si", 0.1667, 0.8333, 0.2166], ["Si", 0.0, 0.0, 0.2166], ["Si", 0.1667, 0.3333, 0.2166], ["Si", 0.3333, 0.6667, 0.2166], ["Si", 0.3333, 0.1667, 0.2166], ["Si", 0.5, 0.5, 0.2166], ["Si", 0.6667, 0.8333, 0.2166], ["Si", 0.5, 1.0, 0.2166], ["Si", 0.6667, 0.3333, 0.2166], ["Si", 0.8333, 0.6667, 0.2166], ["Si", 0.8333, 0.1667, 0.2166], ["C", 0.1667, 0.6667, 0.2302], ["C", 0.3333, 0.0, 0.2302], ["C", 0.1667, 0.1667, 0.2302], ["C", 0.3333, 0.5, 0.2302], ["C", 0.5, 0.8333, 0.2302], ["C", 0.5, 0.3333, 0.2302], ["C", 0.6667, 0.6667, 0.2302], ["C", 0.8333, 0.0, 0.2302], ["C", 0.6667, 0.1667, 0.2302], ["C", 0.8333, 0.5, 0.2302], ["C", 0.0, 0.8333, 0.2302], ["C", 0.0, 0.3333, 0.2302], ["H", 0.1667, 0.6667, 0.2532], ["H", 0.3333, 0.0, 0.2532], ["H", 0.1667, 0.1667, 0.2532], ["H", 0.3333, 0.5, 0.2532], ["H", 0.5, 0.8333, 0.2532], ["H", 0.5, 0.3333, 0.2532], ["H", 0.6667, 0.6667, 0.2532], ["H", 0.8333, 0.0, 0.2532], ["H", 0.6667, 0.1667, 0.2532], ["H", 0.8333, 0.5, 0.2532], ["H", 0.0, 0.8333, 0.2532], ["H", 0.0, 0.3333, 0.2532], ["O", 0.0949, 0.5881, 0.7556], ["In", 0.0143, 0.8443, 0.9354], ["O", 0.1827, 0.3292, 0.9657], ["O", 0.5031, 0.39, 0.6772], ["O", 0.8254, 0.1013, 0.8575], ["In", 0.1413, 0.0282, 0.7797], ["O", 0.1769, 0.7431, 0.8427], ["O", 0.1684, 0.834, 0.9635], ["O", 0.6521, 0.8248, 0.6244], ["In", 0.7324, 0.6712, 0.8929], ["O", 0.6194, 0.6016, 0.7985], ["O", 0.0337, 0.2309, 0.9157], ["La", 0.8071, 0.9753, 0.6565], ["O", 0.0259, 0.982, 0.6837], ["In", 0.555, 0.8156, 0.8007], ["O", 0.1877, 0.952, 0.9052], ["O", 0.7115, 0.8644, 0.7677], ["In", 0.6233, 0.3012, 0.883], ["In", 0.3055, 0.948, 0.8668], ["O", 0.9451, 0.95, 0.8052], ["O", 0.3138, 0.9886, 0.6735], ["O", 0.5828, 0.2235, 0.7383], ["In", 0.3234, 0.2749, 0.8371], ["O", 0.1921, 0.3397, 0.8565], ["In", 0.2266, 0.5682, 0.7253], ["O", 0.8861, 0.8937, 0.9055], ["O", 0.3238, 0.1671, 0.6248], ["In", 0.3403, 0.9444, 0.9331], ["O", 0.0827, 0.1693, 0.7625], ["La", 0.9702, 0.9747, 0.8559], ["O", 0.093, 0.5126, 0.8891], ["O", 0.8146, 0.4054, 0.8528], ["In", 0.4992, 0.6787, 0.9402], ["O", 0.6817, 0.3261, 0.7977], ["In", 0.9607, 0.2919, 0.8806], ["O", 0.9952, 0.0033, 0.6236], ["O", 0.379, 0.8408, 0.8948], ["In", 0.8723, 0.0894, 0.78], ["O", 0.5527, 0.799, 0.8441], ["O", 0.3521, 0.7042, 0.6893], ["O", 0.1691, 0.8307, 0.6252], ["In", 0.6852, 0.553, 0.651], ["O", 0.8298, 0.5157, 0.682], ["In", 0.4945, 0.1457, 0.7792], ["O", 0.3261, 0.5055, 0.9154], ["In", 0.9899, 0.6137, 0.8681], ["O", 0.7303, 0.7263, 0.6805], ["La", 0.0374, 0.1746, 0.7142], ["La", 0.3329, 0.5991, 0.8684], ["In", 0.8172, 0.4945, 0.9383], ["O", 0.9996, 0.994, 0.9642], ["O", 0.4997, 0.5034, 0.9643], ["O", 0.4968, 0.994, 0.9651], ["In", 0.7265, 0.1931, 0.8283], ["O", 0.8466, 0.6725, 0.9638], ["O", 0.8026, 0.3252, 0.9097], ["In", 0.1492, 0.9911, 0.6481], ["O", 0.6759, 0.8381, 0.9638], ["O", 0.7327, 0.5996, 0.7351], ["In", 0.6398, 0.399, 0.7103], ["O", 0.6653, 0.3322, 0.9656], ["O", 0.9204, 0.2733, 0.805], ["O", 0.4946, 0.0054, 0.6265], ["O", 0.3294, 0.1494, 0.9655], ["O", 0.9953, 0.493, 0.9629], ["In", 0.6048, 0.9381, 0.8783], ["In", 0.3927, 0.4752, 0.7846], ["O", 0.87, 0.2391, 0.7468], ["La", 0.3228, 0.4794, 0.6568], ["O", 0.3236, 0.6617, 0.9639], ["O", 0.5722, 0.7244, 0.8973], ["O", 0.8479, 0.6841, 0.6244], ["O", 0.7123, 0.9638, 0.7067], ["O", 0.1658, 0.3298, 0.6251], ["In", 0.1765, 0.7204, 0.7956], ["O", 0.9996, 0.8629, 0.749], ["In", 0.7151, 0.5061, 0.8245], ["O", 0.8995, 0.2302, 0.6838], ["In", 0.8693, 0.0369, 0.9365], ["O", 0.6112, 0.0355, 0.7946], ["O", 0.8231, 0.1671, 0.6253], ["In", 0.7129, 0.1515, 0.7147], ["O", 0.8419, 0.695, 0.8533], ["La", 0.599, 0.7321, 0.7194], ["O", 0.332, 0.6669, 0.6256], ["O", 0.3571, 0.2515, 0.7917], ["In", 0.8212, 0.736, 0.7757], ["In", 0.8955, 0.4106, 0.7751], ["O", 0.6665, 0.343, 0.6261], ["O", 0.5061, 0.5057, 0.6241], ["In", 0.6616, 0.1651, 0.9405], ["In", 0.1305, 0.4459, 0.9368], ["O", 0.4826, 0.1575, 0.9152], ["O", 0.5327, 0.3889, 0.8528], ["O", 0.3363, 0.6483, 0.7997], ["O", 0.5445, 0.0972, 0.8577], ["La", 0.3639, 0.3055, 0.9308], ["O", 0.6886, 0.0189, 0.9167], ["O", 0.3987, 0.5629, 0.7456], ["O", 0.2002, 0.3965, 0.7012], ["O", 0.6484, 0.2297, 0.681], ["In", 0.8496, 0.3446, 0.6538], ["In", 0.3385, 0.826, 0.6527], ["O", 0.284, 0.9475, 0.7835], ["O", 0.2133, 0.0557, 0.8459], ["O", 0.9196, 0.6114, 0.7956], ["O", 0.6281, 0.4659, 0.9115], ["La", 0.9487, 0.7484, 0.7045], ["In", 0.4855, 0.1832, 0.6528], ["O", 0.8322, 0.1689, 0.9657], ["O", 0.9992, 0.4968, 0.6263], ["O", 0.9289, 0.6583, 0.9079]]}, "definitions": "The barrier for holes is the channel's valence edge less the insulator's, and that for electrons is the insulator's conduction edge less the channel's. By our own rule, the glass's valence edge passes over one filled level for every 20 anions, which in oxides usually puts it 0.2 to 0.7 eV under the highest, and with nitrogen can put it further. Its conduction edge passes over up to as many empty levels that are spread over fewer than ten atoms.", "run_times": ["r²SCAN and HSE06 on the channel's crystal (8 atoms): 8 s on 16 vCPUs (Intel Xeon).", "melt, quench and vibrations of the glass with PET-MAD, 6 runs (110 atoms): 834 to 1,153 s each on 4 vCPUs (Intel Xeon).", "r²SCAN relaxation of the glass in the DFT code, 6 runs (110 atoms): 163 to 472 s each on 16 vCPUs (AMD EPYC, Intel Xeon).", "levels of the glass in the DFT code, once with HSE06 and twice with dielectric-dependent PBE0, 6 runs (110 atoms): 335 to 518 s each on 16 vCPUs (AMD EPYC).", "melt and quench of the insulator on the channel with PET-MAD, 10 runs (280 atoms): 1,301 to 2,198 s each on 16 vCPUs (AMD EPYC).", "r²SCAN relaxation of the stack in the DFT code, 10 runs (376 atoms): 198 to 679 s each on 16 vCPUs (AMD EPYC, Intel Xeon)."]}